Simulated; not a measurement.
{"formula": "C14H10Br2CuN4", "space_group": "P2_1/c", "property": "band gap", "method": {"name": "HSE06, without phonons or spin–orbit coupling", "program": "dft", "known_error": "In our tests on 44 magnetic insulators of 3d metals, HSE06 missed the measured gap, mostly an edge of absorption, by 0.7 eV on average, and was usually too wide."}, "notes": ["Whether the gap is direct is judged in the zone of the magnetic cell, which is twice as large as the crystal's primitive cell and folds its bands.", "Excitations within a partly filled d shell can absorb light far below this gap.", "The remaining notes are on the crystal's structure and ground state.", "r²SCAN+rVV10 can choose the wrong magnetic order, or give one to a crystal that really has none."], "structure": {"cell": {"a": 4.015, "b": 12.493, "c": 13.419, "beta": 94.21}, "sites": [["Cu", "2a", 0, 0, 0], ["C", "4e", 0.0638, 0.2275, 0.7801], ["C", "4e", 0.06, 0.6776, 0.183], ["C", "4e", 0.1433, 0.7227, 0.5381], ["C", "4e", 0.1797, 0.6793, 0.0884], ["C", "4e", 0.3386, 0.5874, 0.0429], ["C", "4e", 0.4005, 0.5869, 0.9414], ["C", "4e", 0.4416, 0.0016, 0.6009], ["N", "4e", 0.024, 0.6353, 0.579], ["N", "4e", 0.075, 0.1349, 0.8291], ["H", "4e", 0.0576, 0.6061, 0.2285], ["H", "4e", 0.1602, 0.2256, 0.7067], ["H", "4e", 0.2201, 0.7109, 0.4634], ["H", "4e", 0.3214, 0.6534, 0.8935], ["H", "4e", 0.406, 0.0037, 0.6803], ["Br", "4e", 0.4049, 0.0806, 0.1209]], "relaxed_in": "r²SCAN+rVV10", "starting_structure": "a measured one from the Crystallography Open Database"}, "values": {"band_gap_eV": 2.76, "gap_type": "direct", "least_direct_gap_eV": 2.76, "sizes_of_the_largest_moments_within_atomic_spheres_μB": {"Cu": 0.64}}, "ground_state": {"method": "r²SCAN+rVV10", "program": "dft", "energy_above_hull_meV_per_atom": 308, "band_gap_eV": 1.23, "magnetic_order": "antiferromagnetic"}, "run_times": {"this_property": ["HSE06 single point (124 atoms, 4 k-points, spin-polarised): 58 s on 32 vCPUs (AMD EPYC)."]}}